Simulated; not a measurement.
{"formula": "Nb2NiB2", "space_group": "Cmmm", "property": "optical response and colour of a metal", "method": {"name": "r²SCAN", "program": "dft", "known_error": "In our tests on 21 metals, its reflectance near 633 nm missed the measured one by 4 percentage points in the median, but by 19 to 28 in copper, TiN and AuAl₂, and in an earlier test by 38 in VN."}, "notes": ["The spectrum is that of independent particles, without local fields or spin–orbit coupling. The free electrons' damping isn't calculated, but taken as 0.1 eV. The transitions between bands are smeared by 0.1 eV, and their lifetimes, which would smooth peaks and dips, are left out.", "A reflectance is a flat surface's at normal incidence, and the colour is that of its mirror reflection in daylight. They and ε are means over polarisations. The film is free-standing and has that mean ε, and the sunlight is AM1.5G. The sphere is far smaller than the wavelength, and a value for a range is a mean over photon energy.", "These are the figures of the magnetic order that is given, and can change much with that order. The plasma energy and colour can be far off if the moments are false.", "The lowest plasmon is taken as the first energy at which ε₁ rises through zero with an ε₂ under 2, or under 5 if that zero is sharp. The strongest peak of energy loss can lie far higher. Over 8 eV ε₁ often grazes zero, so the plasmon can be many eV wide, and another zero could have counted. Its energy hasn't been tested against measurement."], "caution": "The crystal's structure or ground state is in some doubt; see the notes after the results.", "values": {"unscreened_plasma_energy_of_free_electrons_eV": 3.44, "least_unscreened_plasma_energy_over_polarisations_eV": 3.15, "polarisation_of_plasmon_and_onset": "along c", "lowest_plasmon_eV": 21.45, "interband_onset_eV": null, "reflectance_percent": {"450 nm": 50, "550 nm": 53, "633 nm": 52, "650 nm": 52}, "permittivity_at_633_nm": {"ε1": 7.4, "ε2": 23}, "interband_ε2": {"0.5 eV": 71, "0.75 eV": 44, "1 eV": 30, "1.25 eV": 23, "1.5 eV": 23, "2 eV": 23, "3 eV": 18, "5 eV": 11}, "colour_CIELAB": {"L*": 77, "a*": -1, "b*": 2, "C*": 3}, "sunlight_absorbed_by_an_opaque_piece_percent": 45, "daylight_through_a_10_nm_film_percent": 20, "width_of_hyperbolic_range_eV": 0.0, "absorption_of_a_small_sphere_in_water_um2_per_um3": {"400 to 700 nm": 11, "700 to 1350 nm": 5.2}, "mean_interband_ε2_from_800_to_2500_nm": 34}, "structure": {"cell": {"a": 3.06, "b": 11.131, "c": 3.311}, "sites": [["Nb", "4i", 0, 0.1351, 0], ["Ni", "2c", 0.5, 0, 0.5], ["B", "4j", 0, 0.2924, 0.5]], "relaxed_in": "r²SCAN", "starting_structure": "a calculated one from the Open Quantum Materials Database"}, "ground_state": {"method": "r²SCAN", "program": "dft", "energy_above_hull_meV_per_atom": 77, "magnetic_order": "antiferromagnetic", "kind_of_order_is_decided_in_this_method": false}, "notes_on_the_results": {"notes": ["The free electrons' plasma energy is 3.44 eV (3.5 along a, 3.2 along b and 3.6 along c). The plasmon is given for light polarised along c, where the crystal conducts best. That polarisation's ε₁ first rises through zero at 1.25 eV, but with an ε₂ of 19 that is too damped to count as a plasmon. The lowest zero that is sharp, or has little loss, is the plasmon at 21.45 eV.", "For light polarised along c, the ε₂ of the transitions between bands is already over 1 at 0.3 eV, the lowest energy that is looked at, so no onset is given. A clear window, in which it stays under 1 just above the plasmon, is looked for only where the plasmon lies under 5 eV.", "At 633 nm, depending on the polarisation, it reflects 56% along a, 52% along b and 49% along c, a contrast of 7 points.", "The absorption of a small sphere of it in water has no strong, clear peak between 0.5 and 5 eV, but rises to 45 μm² per μm³ by 5 eV. The sphere's plasmon needs ε₁ near −3.5 and a small ε₂.", "From 3.09 eV to 4.42 eV, ε₁ is negative for one polarisation and positive for another, and that is the widest of several such stretches. But to count as hyperbolic it has to be larger in size than ε₂ in both, and no such range is 0.05 eV wide. Within that stretch it comes nearest at 3.92 eV, where ε is −1.4 + 13i along a, 2.2 + 15i along b and 1.7 + 17i along c.", "The remaining notes are on the crystal's structure and ground state.", "The magnetic order is undecided, since the lowest states are too close to rank with confidence. Only some starts reach its moments, and DFT often gives such a metal moments that the real one lacks, so this one's may not be real."]}, "run_times": {"this_property": ["r²SCAN single point with independent-particle optics (10 atoms, 864 k-points, 432-point k-mesh for the optics, 120 bands, k·p interpolation between the k-points, spin-polarised): 2.0 min on 16 vCPUs (AMD EPYC)."]}}